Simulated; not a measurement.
{"formula": "Bi4Si3O12", "space_group": "I-43d", "property": "the electronic and static permittivities, Born charges and optical vibrations at Γ", "method": {"name": "the dielectric response, starting from the crystal as relaxed in r²SCAN0", "program": "our DFT code", "run_in": "r²SCAN0", "as_run": ["Our DFT code calculated the response to a field and the vibrations at Γ by perturbation theory in r²SCAN0, for the relaxed crystal. The force constants come from a coarser k-mesh than usual, and are corrected by the change that r²SCAN shows between the two."], "by_quantity": ["birefringence: r²SCAN0, of the electrons alone, at long wavelengths; in size", "refractive index: r²SCAN0, of the electrons alone, at long wavelengths"], "in_general": "Perturbation theory gives the electronic permittivity and, except in most magnets, the Born charges. Where it can't take the ground state's functional, another stands in. Harmonic vibrations give the ions' part. Against measurements, r²SCAN's electronic permittivity was typically 5% off (HSE06's 2%), at worst 31% high or 66% low, and the top frequency 3%. Across 120 crystals, r²SCAN's static permittivity was typically 4% off below 20, and 21% above. Our DFT code gives the electrons' response and force constants. A repeat uses VASP. Our own scripts take slopes where runs give only forces or Berry phases, impose symmetry and sum rules, find the modes, and apply Gonze and Lee's formulas."}, "notes": ["Our DFT code calculated the response to a field and the vibrations at Γ by perturbation theory in r²SCAN0, for the relaxed crystal. The force constants come from a coarser k-mesh than usual, and are corrected by the change that r²SCAN shows between the two."], "structure": {"cell": {"a": 10.27}, "sites": [["Bi", "16c", 0.0854, 0.0854, 0.0854], ["Si", "12a", 0.375, 0, 0.25], ["O", "48e", 0.0372, 0.1169, 0.6902]], "relaxed_in": "r²SCAN0", "starting_structure": "a measured one from the Crystallography Open Database"}, "values": {"electronic_permittivity": 3.57, "static_permittivity": 14.1, "refractive_index": 1.89, "birefringence": 0, "lowest_optical_vibration_at_Γ_in_cm⁻¹": 58, "highest_vibration_at_Γ_without_the_longitudinal_shift_in_cm⁻¹": 1017, "highest_vibration_at_Γ_with_the_longitudinal_shift_in_cm⁻¹": 1032}, "notes_on_the_results": {"notes": ["Electronic permittivity ε∞, with the ions held: 3.57. Well below the gap and above the vibrations, the mean gives a refractive index of 1.890.", "Born charges in e, as means over directions: Bi +4.23 (principal values +3.56, +4.56 and +4.56), Si +3.68, O −2.33 (principal values −3.48, −2.34 and −1.17).", "Static permittivity, with the ions free and the cell held: 14.1. Of the 10.6 that the ions add to the mean, 5.97 comes from the vibration at 176 cm⁻¹ (kinetic energy 66% O, 17% Si and 17% Bi) and 0.91 from that at 69 cm⁻¹ (89% Bi). The polar vibrations' mean frequency, weighted by what each adds and taken over inverse squares, is 154 cm⁻¹.", "Optical vibrations at Γ, without the longitudinal shift, run from 58 to 1017 cm⁻¹, and number 111. The lowest one's kinetic energy is 86% Bi and 12% O, and the highest one's 61% O and 39% Si. With the field that a long polar wave brings, the highest frequency in any direction is 1032 cm⁻¹."]}, "run_times": {"this_calculation": ["Our DFT code, r²SCAN0 DFPT Γ-point phonons with their ground state (38 atoms, 2×2×2 k-mesh): 17 min on 32 vCPUs (Intel Xeon).", "Our DFT code, r²SCAN DFPT Γ-point phonons with their ground state, 2 runs (38 atoms): 2.4 min (2×2×2 k-mesh) and 8.1 min (3×3×3 k-mesh) on 16 vCPUs (AMD EPYC).", "Our DFT code, r²SCAN0 single point (38 atoms, 2×2×2 k-mesh): 46 s on 16 vCPUs (AMD EPYC).", "Our DFT code, r²SCAN0 DFPT permittivity and Born charges with their ground state (38 atoms, 2×2×2 k-mesh): 2.7 min on 32 vCPUs (AMD EPYC).", "Together these used 13 vCPU-hours."]}}